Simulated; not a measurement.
{"material": "monolayer MoSe₂ on WSi₂(110)", "family": "contacts to monolayer semiconductors", "design": {"channel": "MoSe2", "contact": "WSi2", "face": null}, "system": "monolayer MoSe₂ on WSi₂(110)", "channel": "MoSe₂", "contact": "WSi₂", "contact_structure": "C11b", "contact_face": "(110)", "method": "One unstrained sheet on a slab of the contact, relaxed in r²SCAN+rVV10 by our DFT code, with 0.1 eV of Gaussian smearing, from a structure that the learned potential PET-MAD had chosen and relaxed. The free sheet's HSE06 band edges, with spin–orbit shifts from r²SCAN in VASP, are placed by the electrostatic potential at the sheet's innermost atoms. The values are the cells' weighted mean.", "check_against_measurements": {"summary": "Against published spectra of 18 monolayers on clean conductors (such as those of Bruix et al.), hole barriers were 0.20 eV off (root mean square, and 0.64 at worst), and the change from one channel to another 0.13 eV off, while three monolayer transistors' electron barriers (Xing et al. and Liu et al.) were 0.16 to 0.63 eV under the calculated ones. The change from one contact to another is much less sure: in those spectra it was 0.23 eV off, no better than predicting no change (0.20), and in devices, mostly of thicker flakes that were calculated as one sheet, it was 0.34 eV off against 0.42, a gain that rests on one laboratory's series, with only 5 of 14 large calculated changes measured at half their size or more. One more measured contact gave no result, as its relaxation didn't settle. A later comparison, with one spectrum each of MoSSe, WSSe, PtTe₂, phosphorene, arsenene and PbI₂ (such as that of Sakano et al.), was worse: their hole barriers were 0.38 eV off (0.73 for phosphorene), and a change of channel 0.41 eV, against 0.73 for predicting none. Beyond those, only the dichalcogenides of Mo and W, PtSe₂, InSe and GaSe were compared. The other properties, the metallic compounds and most of the other contacts weren't.", "properties": {"electron barrier": {"bar": "missed, with an error of 0.23 eV in a change of contact in spectra, against 0.20 for predicting no change, though it met the bar in devices and, over all the spectra, for a change of channel", "least_change_taken_as_resolved": "0.45 eV"}, "hole barrier": {"bar": "missed, with an error of 0.23 eV in a change of contact in spectra, against 0.20 for predicting no change, though it met the bar in devices and, over all the spectra, for a change of channel", "least_change_taken_as_resolved": "0.45 eV"}}, "failed": {"a barrier's change between two contacts, against spectra": "an error in a change of 0.23 eV, against a bar of 0.40 and 0.20 for predicting no change, though it beat that against devices"}}, "limits": "This is an ideal, clean and static contact to an undoped sheet, unlike a metal that is evaporated straight onto one. The free sheet's edges are moved rigidly, which leaves out the contact's screening of the gap and the mixing of their states. Barriers read from transistors can be far lower. Only pure Fe, Co and Ni have spin, and no charge density wave is looked for, though a contact's free top layer can relax into one. The sheet can shift one thin slab's work function by up to about 0.3 eV.", "caution": "Some of these results are doubtful; see the notes after them.", "definitions": "The electron barrier is the sheet's conduction edge less the Fermi level, and the hole barrier the Fermi level less its valence edge. The spacing is between the two facing planes of atoms. The work of separation parts the two without letting either relax.", "free_sheet": {"structure": "2H", "lattice_A": [3.304, 3.304], "ionisation_energy_eV": 5.622, "electron_affinity_eV": 3.817}, "values": {"electron_barrier_eV": 0.617, "hole_barrier_eV": 1.188, "work_function_of_slab_underside_eV": 4.264, "vacuum_level_change_on_adding_sheet_eV": 0.133, "rigid_work_of_separation_J_per_m2": 0.872, "spacing_between_outer_planes_A": 2.737}, "cells": [{"contact_thickness": "4 planes", "contact_strains": [0.0003, -0.0069], "area_A2": 122.88, "weight": 0.5, "values": {"electron_barrier_eV": 0.619, "hole_barrier_eV": 1.186, "work_function_of_slab_underside_eV": 4.278, "vacuum_level_change_on_adding_sheet_eV": 0.116, "rigid_work_of_separation_J_per_m2": 0.896, "spacing_between_outer_planes_A": 2.708}, "largest_force_eV_per_A": 0.021, "structure_from_learned_potential": {"cell_A": [[-3.304, 11.444, 0.0], [-8.259, -8.583, 0.0], [0.0, 0.0, 27.118]], "symbols": ["Mo", "Se", "Se", "Mo", "Se", "Se", "Mo", "Se", "Se", "Mo", "Se", "Se", "Mo", "Se", "Se", "Mo", "Se", "Se", "Mo", "Se", "Se", "Mo", "Se", "Se", "Mo", "Se", "Se", "Mo", "Se", "Se", "Mo", "Se", "Se", "Mo", "Se", "Se", "Mo", "Se", "Se", "W", "W", "W", "W", "W", "W", "W", "Si", "Si", "Si", "Si", "Si", "Si", "Si", "Si", "Si", "Si", "Si", "Si", "Si", "Si", "W", "W", "W", "W", "W", "W", "W", "Si", "Si", "Si", "Si", "Si", "Si", "Si", "Si", "Si", "Si", "Si", "Si", "Si", "Si", "W", "W", "W", "W", "W", "W", "W", "Si", "Si", "Si", "Si", "Si", "Si", "Si", "Si", "Si", "Si", "Si", "Si", "Si", "Si", "W", "W", "W", "W", "W", "W", "W", "Si", "Si", "Si", "Si", "Si", "Si", "Si", "Si", "Si", "Si", "Si", "Si", "Si", "Si"], "positions_A": [[-10.858, 0.867, 18.19], [-10.807, 2.758, 19.866], [-11.002, 2.82, 16.492], [-12.523, 3.759, 18.367], [-12.496, 5.619, 20.11], [-12.552, 5.708, 16.809], [-14.172, 6.614, 18.499], [-14.153, 8.559, 20.118], [-14.181, 8.48, 16.825], [-9.239, 3.777, 18.165], [-9.216, 5.567, 19.998], [-9.254, 5.82, 16.663], [-10.873, 6.618, 18.434], [-10.871, 8.54, 20.09], [-10.868, 8.504, 16.807], [-12.516, 9.479, 18.392], [-12.499, 11.463, 19.894], [-12.482, 11.244, 16.504], [-7.578, 6.614, 18.399], [-7.56, 8.517, 20.085], [-7.564, 8.526, 16.79], [-9.211, 9.482, 18.417], [-9.291, 11.433, 20.006], [-9.08, 11.334, 16.698], [-10.85, 12.343, 18.183], [-10.94, 14.228, 19.858], [-10.773, 14.334, 16.49], [-4.258, 6.612, 18.436], [-4.179, 8.57, 20.008], [-4.354, 8.43, 16.7], [-5.905, 9.472, 18.408], [-5.888, 11.381, 20.073], [-5.937, 11.393, 16.782], [-7.558, 12.344, 18.427], [-7.615, 14.245, 20.106], [-7.503, 14.256, 16.802], [-9.21, 15.203, 18.361], [-9.237, 17.085, 20.069], [-9.193, 17.134, 16.783], [0.034, -0.005, 13.834], [-2.592, 3.676, 13.739], [-4.512, -0.411, 13.762], [-6.359, -4.531, 13.778], [-5.176, 7.375, 13.758], [-7.104, 3.246, 13.834], [-8.979, -0.781, 13.831], [-9.416, 4.36, 13.8], [-8.724, -3.392, 13.86], [-2.338, 1.103, 13.868], [-4.227, -2.989, 13.867], [-3.064, 8.877, 13.815], [-4.928, 4.78, 13.862], [-6.833, 0.685, 13.803], [-7.3, 5.835, 13.842], [-6.628, -1.935, 13.842], [-8.508, -6.004, 13.837], [-2.157, -1.488, 13.848], [-9.217, 1.764, 13.818], [-2.851, 6.257, 13.848], [-4.734, 2.164, 13.855], [-10.265, 1.022, 11.552], [-1.298, 1.839, 11.552], [-3.186, -2.248, 11.552], [-8.377, 5.109, 11.552], [-3.894, 5.518, 11.552], [-5.781, 1.43, 11.552], [-7.669, -2.657, 11.552], [-8.132, 2.527, 11.593], [-7.424, -5.239, 11.593], [-1.053, -0.743, 11.593], [-6.244, 6.614, 11.593], [-10.02, -1.56, 11.593], [-3.648, 2.936, 11.593], [-5.536, -1.152, 11.593], [-6.026, 4.013, 11.593], [-5.319, -3.753, 11.593], [-10.51, 3.604, 11.593], [-4.139, 8.1, 11.593], [-7.914, -0.074, 11.593], [-1.543, 4.421, 11.593], [-3.431, 0.334, 11.593], [-8.967, -0.817, 9.355], [0.0, 0.0, 9.355], [-5.192, 7.357, 9.355], [-7.079, 3.27, 9.355], [-2.596, 3.678, 9.355], [-4.484, -0.409, 9.355], [-6.371, -4.496, 9.355], [-6.834, 0.688, 9.29], [-9.43, 4.366, 9.29], [-3.059, 8.862, 9.29], [-4.946, 4.775, 9.29], [-8.722, -3.4, 9.29], [-2.351, 1.096, 9.29], [-4.238, -2.991, 9.29], [-4.729, 2.173, 9.29], [-7.324, 5.852, 9.29], [-9.212, 1.765, 9.29], [-2.841, 6.261, 9.29], [-6.616, -1.914, 9.29], [-8.504, -6.001, 9.29], [-2.133, -1.505, 9.29], [-7.669, -2.657, 7.15], [-10.265, 1.022, 7.15], [-3.894, 5.518, 7.15], [-5.781, 1.43, 7.15], [-1.298, 1.839, 7.15], [-3.186, -2.248, 7.15], [-8.377, 5.109, 7.15], [-5.536, -1.152, 7.0], [-8.132, 2.527, 7.0], [-10.02, -1.56, 7.0], [-3.648, 2.936, 7.0], [-7.424, -5.239, 7.0], [-1.053, -0.743, 7.0], [-6.244, 6.614, 7.0], [-3.431, 0.334, 7.0], [-6.026, 4.013, 7.0], [-7.914, -0.074, 7.0], [-1.543, 4.421, 7.0], [-5.319, -3.753, 7.0], [-10.51, 3.604, 7.0], [-4.139, 8.1, 7.0]]}, "structure_after_dft": {"cell_A": [[-3.304, 11.444, 0.0], [-8.259, -8.583, 0.0], [0.0, 0.0, 27.118]], "symbols": ["Mo", "Se", "Se", "Mo", "Se", "Se", "Mo", "Se", "Se", "Mo", "Se", "Se", "Mo", "Se", "Se", "Mo", "Se", "Se", "Mo", "Se", "Se", "Mo", "Se", "Se", "Mo", "Se", "Se", "Mo", "Se", "Se", "Mo", "Se", "Se", "Mo", "Se", "Se", "Mo", "Se", "Se", "W", "W", "W", "W", "W", "W", "W", "Si", "Si", "Si", "Si", "Si", "Si", "Si", "Si", "Si", "Si", "Si", "Si", "Si", "Si", "W", "W", "W", "W", "W", "W", "W", "Si", "Si", "Si", "Si", "Si", "Si", "Si", "Si", "Si", "Si", "Si", "Si", "Si", "Si", "W", "W", "W", "W", "W", "W", "W", "Si", "Si", "Si", "Si", "Si", "Si", "Si", "Si", "Si", "Si", "Si", "Si", "Si", "Si", "W", "W", "W", "W", "W", "W", "W", "Si", "Si", "Si", "Si", "Si", "Si", "Si", "Si", "Si", "Si", "Si", "Si", "Si", "Si"], "positions_A": [[-10.336, 1.366, 18.212], [-10.306, 3.285, 19.836], [-10.554, 3.236, 16.478], [-12.036, 4.248, 18.306], [-12.031, 6.127, 20.028], [-11.989, 6.19, 16.727], [-13.66, 7.111, 18.349], [-13.689, 9.022, 20.025], [-13.647, 9.012, 16.727], [-8.78, 4.257, 18.063], [-8.689, 6.041, 19.882], [-8.869, 6.29, 16.506], [-10.364, 7.116, 18.394], [-10.346, 9.029, 20.061], [-10.361, 9.018, 16.778], [-12.012, 9.961, 18.377], [-11.938, 11.955, 19.858], [-12.047, 11.675, 16.494], [-7.094, 7.092, 18.246], [-7.033, 8.959, 19.975], [-7.102, 9.008, 16.695], [-8.69, 9.958, 18.362], [-8.739, 11.95, 19.862], [-8.557, 11.722, 16.488], [-10.327, 12.766, 18.054], [-10.359, 14.738, 19.626], [-10.37, 14.736, 16.387], [-3.751, 7.122, 18.314], [-3.709, 9.048, 19.941], [-3.747, 8.986, 16.652], [-5.409, 9.959, 18.302], [-5.453, 11.891, 19.942], [-5.406, 11.891, 16.662], [-7.061, 12.857, 18.227], [-7.156, 14.773, 19.852], [-6.877, 14.793, 16.485], [-8.672, 15.748, 18.045], [-8.74, 17.536, 19.846], [-8.687, 17.803, 16.482], [0.049, 0.012, 13.823], [-2.654, 3.658, 13.837], [-4.534, -0.366, 13.858], [-6.317, -4.541, 13.849], [-5.201, 7.293, 13.858], [-7.076, 3.272, 13.833], [-8.957, -0.748, 13.846], [-9.414, 4.37, 13.827], [-8.69, -3.378, 13.95], [-2.313, 1.068, 13.954], [-4.229, -2.97, 13.946], [-3.06, 8.884, 13.956], [-4.949, 4.752, 13.797], [-6.851, 0.711, 13.807], [-7.312, 5.833, 13.812], [-6.633, -1.936, 13.94], [-8.547, -5.982, 13.947], [-2.15, -1.517, 13.918], [-9.214, 1.794, 13.811], [-2.833, 6.231, 13.953], [-4.743, 2.172, 13.824], [-10.265, 1.022, 11.61], [-1.298, 1.839, 11.61], [-3.186, -2.248, 11.61], [-8.377, 5.109, 11.61], [-3.894, 5.518, 11.61], [-5.781, 1.43, 11.61], [-7.669, -2.657, 11.61], [-8.132, 2.527, 11.635], [-7.424, -5.239, 11.635], [-1.053, -0.743, 11.635], [-6.244, 6.614, 11.635], [-10.02, -1.56, 11.635], [-3.648, 2.936, 11.635], [-5.536, -1.152, 11.635], [-6.026, 4.013, 11.635], [-5.319, -3.753, 11.635], [-10.51, 3.604, 11.635], [-4.139, 8.1, 11.635], [-7.914, -0.074, 11.635], [-1.543, 4.421, 11.635], [-3.431, 0.334, 11.635], [-8.967, -0.817, 9.373], [0.0, 0.0, 9.373], [-5.192, 7.357, 9.373], [-7.079, 3.27, 9.373], [-2.596, 3.678, 9.373], [-4.484, -0.409, 9.373], [-6.371, -4.496, 9.373], [-6.834, 0.688, 9.337], [-9.43, 4.366, 9.337], [-3.059, 8.862, 9.337], [-4.946, 4.775, 9.337], [-8.722, -3.4, 9.337], [-2.351, 1.096, 9.337], [-4.238, -2.991, 9.337], [-4.729, 2.173, 9.337], [-7.324, 5.852, 9.337], [-9.212, 1.765, 9.337], [-2.841, 6.261, 9.337], [-6.616, -1.914, 9.337], [-8.504, -6.001, 9.337], [-2.133, -1.505, 9.337], [-7.669, -2.657, 7.2], [-10.265, 1.022, 7.2], [-3.894, 5.518, 7.2], [-5.781, 1.43, 7.2], [-1.298, 1.839, 7.2], [-3.186, -2.248, 7.2], [-8.377, 5.109, 7.2], [-5.536, -1.152, 7.057], [-8.132, 2.527, 7.057], [-10.02, -1.56, 7.057], [-3.648, 2.936, 7.057], [-7.424, -5.239, 7.057], [-1.053, -0.743, 7.057], [-6.244, 6.614, 7.057], [-3.431, 0.334, 7.057], [-6.026, 4.013, 7.057], [-7.914, -0.074, 7.057], [-1.543, 4.421, 7.057], [-5.319, -3.753, 7.057], [-10.51, 3.604, 7.057], [-4.139, 8.1, 7.057]]}}, {"contact_thickness": "5 planes", "contact_strains": [0.0003, -0.0069], "area_A2": 122.88, "weight": 0.5, "values": {"electron_barrier_eV": 0.615, "hole_barrier_eV": 1.19, "work_function_of_slab_underside_eV": 4.249, "vacuum_level_change_on_adding_sheet_eV": 0.15, "rigid_work_of_separation_J_per_m2": 0.848, "spacing_between_outer_planes_A": 2.765}, "largest_force_eV_per_A": 0.029, "structure_from_learned_potential": {"cell_A": [[-3.304, 11.444, 0.0], [-8.259, -8.583, 0.0], [0.0, 0.0, 29.399]], "symbols": ["Mo", "Se", "Se", "Mo", "Se", "Se", "Mo", "Se", "Se", "Mo", "Se", "Se", "Mo", "Se", "Se", "Mo", "Se", "Se", "Mo", "Se", "Se", "Mo", "Se", "Se", "Mo", "Se", "Se", "Mo", "Se", "Se", "Mo", "Se", "Se", "Mo", "Se", "Se", "Mo", "Se", "Se", "W", "W", "W", "W", "W", "W", "W", "Si", "Si", "Si", "Si", "Si", "Si", "Si", "Si", "Si", "Si", "Si", "Si", "Si", "Si", "W", "W", "W", "W", "W", "W", "W", "Si", "Si", "Si", "Si", "Si", "Si", "Si", "Si", "Si", "Si", "Si", "Si", "Si", "Si", "W", "W", "W", "W", "W", "W", "W", "Si", "Si", "Si", "Si", "Si", "Si", "Si", "Si", "Si", "Si", "Si", "Si", "Si", "Si", "W", "W", "W", "W", "W", "W", "W", "Si", "Si", "Si", "Si", "Si", "Si", "Si", "Si", "Si", "Si", "Si", "Si", "Si", "Si", "W", "W", "W", "W", "W", "W", "W", "Si", "Si", "Si", "Si", "Si", "Si", "Si", "Si", "Si", "Si", "Si", "Si", "Si", "Si"], "positions_A": [[-11.13, -0.306, 20.448], [-11.107, 1.487, 22.279], [-11.144, 1.736, 18.951], [-12.765, 2.539, 20.716], [-12.763, 4.46, 22.373], [-12.76, 4.425, 19.09], [-14.408, 5.401, 20.675], [-14.392, 7.383, 22.18], [-14.373, 7.166, 18.791], [-9.468, 2.535, 20.682], [-9.451, 4.436, 22.369], [-9.457, 4.447, 19.071], [-11.103, 5.401, 20.702], [-11.182, 7.354, 22.289], [-10.977, 7.255, 18.986], [-12.744, 8.265, 20.469], [-12.831, 10.149, 22.144], [-12.664, 10.251, 18.772], [-7.798, 5.394, 20.69], [-7.78, 7.303, 22.354], [-7.829, 7.314, 19.063], [-9.45, 8.265, 20.709], [-9.506, 10.167, 22.386], [-9.395, 10.176, 19.081], [-11.103, 11.123, 20.641], [-11.128, 13.005, 22.35], [-11.085, 13.055, 19.063], [-4.489, 5.373, 20.474], [-4.441, 7.263, 22.151], [-4.633, 7.323, 18.774], [-6.155, 8.262, 20.647], [-6.13, 10.124, 22.39], [-6.183, 10.212, 19.09], [-7.805, 11.119, 20.778], [-7.786, 13.062, 22.399], [-7.813, 12.987, 19.106], [-9.453, 13.978, 20.717], [-9.376, 15.936, 22.29], [-9.547, 15.799, 18.986], [0.011, -0.032, 16.04], [-2.608, 3.714, 16.095], [-4.479, -0.411, 16.003], [-6.397, -4.499, 16.023], [-5.157, 7.353, 16.099], [-7.066, 3.286, 16.021], [-8.992, -0.84, 16.099], [-9.416, 4.37, 16.147], [-8.717, -3.402, 16.085], [-2.352, 1.104, 16.142], [-4.225, -2.983, 16.148], [-3.044, 8.86, 16.081], [-4.952, 4.789, 16.097], [-6.813, 0.694, 16.143], [-7.35, 5.866, 16.127], [-6.622, -1.925, 16.135], [-8.516, -6.022, 16.124], [-2.139, -1.508, 16.118], [-9.19, 1.748, 16.123], [-2.847, 6.258, 16.099], [-4.742, 2.168, 16.128], [-10.265, 1.022, 13.818], [-1.298, 1.839, 13.818], [-3.186, -2.248, 13.818], [-8.377, 5.109, 13.818], [-3.894, 5.518, 13.818], [-5.781, 1.43, 13.818], [-7.669, -2.657, 13.818], [-8.132, 2.527, 13.868], [-7.424, -5.239, 13.868], [-1.053, -0.743, 13.868], [-6.244, 6.614, 13.868], [-10.02, -1.56, 13.868], [-3.648, 2.936, 13.868], [-5.536, -1.152, 13.868], [-6.026, 4.013, 13.868], [-5.319, -3.753, 13.868], [-10.51, 3.604, 13.868], [-4.139, 8.1, 13.868], [-7.914, -0.074, 13.868], [-1.543, 4.421, 13.868], [-3.431, 0.334, 13.868], [-8.967, -0.817, 11.594], [0.0, 0.0, 11.594], [-5.192, 7.357, 11.594], [-7.079, 3.27, 11.594], [-2.596, 3.678, 11.594], [-4.484, -0.409, 11.594], [-6.371, -4.496, 11.594], [-6.834, 0.688, 11.578], [-9.43, 4.366, 11.578], [-3.059, 8.862, 11.578], [-4.946, 4.775, 11.578], [-8.722, -3.4, 11.578], [-2.351, 1.096, 11.578], [-4.238, -2.991, 11.578], [-4.729, 2.173, 11.578], [-7.324, 5.852, 11.578], [-9.212, 1.765, 11.578], [-2.841, 6.261, 11.578], [-6.616, -1.914, 11.578], [-8.504, -6.001, 11.578], [-2.133, -1.505, 11.578], [-7.669, -2.657, 9.364], [-10.265, 1.022, 9.364], [-3.894, 5.518, 9.364], [-5.781, 1.43, 9.364], [-1.298, 1.839, 9.364], [-3.186, -2.248, 9.364], [-8.377, 5.109, 9.364], [-5.536, -1.152, 9.301], [-8.132, 2.527, 9.301], [-10.02, -1.56, 9.301], [-3.648, 2.936, 9.301], [-7.424, -5.239, 9.301], [-1.053, -0.743, 9.301], [-6.244, 6.614, 9.301], [-3.431, 0.334, 9.301], [-6.026, 4.013, 9.301], [-7.914, -0.074, 9.301], [-1.543, 4.421, 9.301], [-5.319, -3.753, 9.301], [-10.51, 3.604, 9.301], [-4.139, 8.1, 9.301], [-6.371, -4.496, 7.163], [-8.967, -0.817, 7.163], [-2.596, 3.678, 7.163], [-4.484, -0.409, 7.163], [0.0, 0.0, 7.163], [-5.192, 7.357, 7.163], [-7.079, 3.27, 7.163], [-4.238, -2.991, 7.0], [-6.834, 0.688, 7.0], [-8.722, -3.4, 7.0], [-2.351, 1.096, 7.0], [-9.43, 4.366, 7.0], [-3.059, 8.862, 7.0], [-4.946, 4.775, 7.0], [-2.133, -1.505, 7.0], [-4.729, 2.173, 7.0], [-6.616, -1.914, 7.0], [-8.504, -6.001, 7.0], [-7.324, 5.852, 7.0], [-9.212, 1.765, 7.0], [-2.841, 6.261, 7.0]]}, "structure_after_dft": {"cell_A": [[-3.304, 11.444, 0.0], [-8.259, -8.583, 0.0], [0.0, 0.0, 29.399]], "symbols": ["Mo", "Se", "Se", "Mo", "Se", "Se", "Mo", "Se", "Se", "Mo", "Se", "Se", "Mo", "Se", "Se", "Mo", "Se", "Se", "Mo", "Se", "Se", "Mo", "Se", "Se", "Mo", "Se", "Se", "Mo", "Se", "Se", "Mo", "Se", "Se", "Mo", "Se", "Se", "Mo", "Se", "Se", "W", "W", "W", "W", "W", "W", "W", "Si", "Si", "Si", "Si", "Si", "Si", "Si", "Si", "Si", "Si", "Si", "Si", "Si", "Si", "W", "W", "W", "W", "W", "W", "W", "Si", "Si", "Si", "Si", "Si", "Si", "Si", "Si", "Si", "Si", "Si", "Si", "Si", "Si", "W", "W", "W", "W", "W", "W", "W", "Si", "Si", "Si", "Si", "Si", "Si", "Si", "Si", "Si", "Si", "Si", "Si", "Si", "Si", "W", "W", "W", "W", "W", "W", "W", "Si", "Si", "Si", "Si", "Si", "Si", "Si", "Si", "Si", "Si", "Si", "Si", "Si", "Si", "W", "W", "W", "W", "W", "W", "W", "Si", "Si", "Si", "Si", "Si", "Si", "Si", "Si", "Si", "Si", "Si", "Si", "Si", "Si"], "positions_A": [[-11.122, -0.245, 20.354], [-11.09, 1.528, 22.189], [-11.177, 1.827, 18.816], [-12.758, 2.594, 20.669], [-12.741, 4.502, 22.331], [-12.785, 4.469, 19.026], [-14.402, 5.429, 20.648], [-14.37, 7.428, 22.106], [-14.356, 7.176, 18.74], [-9.455, 2.561, 20.597], [-9.427, 4.469, 22.265], [-9.458, 4.47, 18.994], [-11.098, 5.43, 20.63], [-11.15, 7.388, 22.196], [-10.928, 7.274, 18.868], [-12.712, 8.282, 20.387], [-12.817, 10.186, 22.044], [-12.659, 10.278, 18.721], [-7.783, 5.429, 20.589], [-7.766, 7.324, 22.269], [-7.796, 7.368, 18.946], [-9.418, 8.294, 20.621], [-9.478, 10.19, 22.3], [-9.383, 10.2, 18.972], [-11.074, 11.146, 20.565], [-11.12, 13.028, 22.271], [-11.083, 13.062, 18.96], [-4.48, 5.392, 20.405], [-4.423, 7.303, 22.06], [-4.626, 7.346, 18.73], [-6.148, 8.303, 20.586], [-6.128, 10.166, 22.326], [-6.149, 10.246, 19.024], [-7.79, 11.153, 20.693], [-7.799, 13.081, 22.337], [-7.788, 13.041, 19.035], [-9.452, 13.992, 20.638], [-9.376, 15.959, 22.191], [-9.53, 15.797, 18.871], [0.034, -0.076, 16.121], [-2.616, 3.722, 16.136], [-4.485, -0.402, 16.017], [-6.431, -4.497, 16.083], [-5.154, 7.366, 16.124], [-7.054, 3.309, 16.047], [-8.987, -0.847, 16.125], [-9.41, 4.365, 16.259], [-8.742, -3.408, 16.072], [-2.347, 1.098, 16.197], [-4.225, -2.961, 16.204], [-3.043, 8.839, 16.074], [-4.958, 4.807, 16.113], [-6.796, 0.723, 16.177], [-7.375, 5.879, 16.147], [-6.627, -1.921, 16.194], [-8.52, -6.061, 16.163], [-2.159, -1.492, 16.164], [-9.16, 1.742, 16.15], [-2.844, 6.264, 16.075], [-4.734, 2.157, 16.191], [-10.265, 1.022, 13.86], [-1.298, 1.839, 13.86], [-3.186, -2.248, 13.86], [-8.377, 5.109, 13.86], [-3.894, 5.518, 13.86], [-5.781, 1.43, 13.86], [-7.669, -2.657, 13.86], [-8.132, 2.527, 13.899], [-7.424, -5.239, 13.899], [-1.053, -0.743, 13.899], [-6.244, 6.614, 13.899], [-10.02, -1.56, 13.899], [-3.648, 2.936, 13.899], [-5.536, -1.152, 13.899], [-6.026, 4.013, 13.899], [-5.319, -3.753, 13.899], [-10.51, 3.604, 13.899], [-4.139, 8.1, 13.899], [-7.914, -0.074, 13.899], [-1.543, 4.421, 13.899], [-3.431, 0.334, 13.899], [-8.967, -0.817, 11.615], [0.0, 0.0, 11.615], [-5.192, 7.357, 11.615], [-7.079, 3.27, 11.615], [-2.596, 3.678, 11.615], [-4.484, -0.409, 11.615], [-6.371, -4.496, 11.615], [-6.834, 0.688, 11.612], [-9.43, 4.366, 11.612], [-3.059, 8.862, 11.612], [-4.946, 4.775, 11.612], [-8.722, -3.4, 11.612], [-2.351, 1.096, 11.612], [-4.238, -2.991, 11.612], [-4.729, 2.173, 11.612], [-7.324, 5.852, 11.612], [-9.212, 1.765, 11.612], [-2.841, 6.261, 11.612], [-6.616, -1.914, 11.612], [-8.504, -6.001, 11.612], [-2.133, -1.505, 11.612], [-7.669, -2.657, 9.366], [-10.265, 1.022, 9.366], [-3.894, 5.518, 9.366], [-5.781, 1.43, 9.366], [-1.298, 1.839, 9.366], [-3.186, -2.248, 9.366], [-8.377, 5.109, 9.366], [-5.536, -1.152, 9.332], [-8.132, 2.527, 9.332], [-10.02, -1.56, 9.332], [-3.648, 2.936, 9.332], [-7.424, -5.239, 9.332], [-1.053, -0.743, 9.332], [-6.244, 6.614, 9.332], [-3.431, 0.334, 9.332], [-6.026, 4.013, 9.332], [-7.914, -0.074, 9.332], [-1.543, 4.421, 9.332], [-5.319, -3.753, 9.332], [-10.51, 3.604, 9.332], [-4.139, 8.1, 9.332], [-6.371, -4.496, 7.196], [-8.967, -0.817, 7.196], [-2.596, 3.678, 7.196], [-4.484, -0.409, 7.196], [0.0, 0.0, 7.196], [-5.192, 7.357, 7.196], [-7.079, 3.27, 7.196], [-4.238, -2.991, 7.046], [-6.834, 0.688, 7.046], [-8.722, -3.4, 7.046], [-2.351, 1.096, 7.046], [-9.43, 4.366, 7.046], [-3.059, 8.862, 7.046], [-4.946, 4.775, 7.046], [-2.133, -1.505, 7.046], [-4.729, 2.173, 7.046], [-6.616, -1.914, 7.046], [-8.504, -6.001, 7.046], [-7.324, 5.852, 7.046], [-9.212, 1.765, 7.046], [-2.841, 6.261, 7.046]]}}], "notes_on_the_results": {"notes": ["some of the sheet's atoms lie about a bond's length from the contact's, so mixed states may lie in its gap"]}, "run_times": ["starting structure from the learned potential PET-MAD, 2 runs (123 to 144 atoms): 89 to 119 s each on 16 vCPUs (AMD EPYC).", "r²SCAN+rVV10 relaxation in our DFT code, 2 runs (123 to 144 atoms): 486 to 2,724 s each on 60 vCPUs (AMD EPYC, Intel Xeon).", "r²SCAN+rVV10 single point in our DFT code, 2 runs (123 to 144 atoms): 167 to 391 s each on 60 vCPUs (AMD EPYC, Intel Xeon).", "r²SCAN+rVV10 single points on the whole and its two parts in our DFT code, 2 runs (123 to 144 atoms): 116 to 302 s each on 60 vCPUs (AMD EPYC)."]}